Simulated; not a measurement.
{"material": "amorphous La₀.₇B₀.₃O₁.₂₉N₀.₁₄ on GaN", "family": "amorphous insulators on GaN and silicon carbide", "design": {"channel": "GaN", "host": "La", "guest": "B", "share": 0.3, "nitrogen": 0.1}, "what": "one periodic stack of amorphous La₀.₇B₀.₃O₁.₂₉N₀.₁₄ and GaN(0001), with two interfaces", "formula": "Ga120La30B13H18N127O63", "method": "Quenched from the melt with the learned potential PET-MAD, and partly relaxed in r²SCAN with the channel's inner planes held. The barriers use this stack's line-up, HSE06 edges for the channel, and dielectric-dependent PBE0 edges for the vibrating glass. The channel is two mirrored halves, whose backs are capped with hydrogen and face each other across a gap.", "check_against_measurements": {"summary": "Barriers for holes were compared with 18 photoemission values from three groups, mostly of simple oxides on GaN. A change of insulator within one group's values was 0.63 eV off, against 1.03 eV for predicting no change, but among the metal oxides alone it was hardly better than predicting no change. Barriers for electrons failed the same check (1.6 eV off, no better than no change), and oxynitrides, the interface's own dipole and the other properties are unchecked.", "properties": {"barrier for holes": {"bar": "missed, with an error in a change of 0.63 eV, where 0.5 was allowed and predicting no change gives 1.03", "least_change_taken_as_resolved": "0.65 eV"}}, "failed": {"barrier for electrons": "an error in a change of 1.63 eV, against a bar of 0.50 and 1.60 for predicting no change"}}, "known_limit": "Against 12 measured cases on GaN and SiC, ten of this method's conduction edges were within about 0.8 eV, as often high as low. MgO's was about 3 eV too low, and that of an oxide of Al and Ti 1.5 eV too high. So a change in the barrier for electrons between insulators was no better than predicting none.", "caveats": ["By our own rule, a cell is partly crystallised if its cations' strongest Bragg peak is over half a perfect crystal's. Glassy ones have 0.15 to 0.4 of it, and some lie between.", "The hybrid's gaps of these glasses can miss those of real films by about 2 eV either way. Silica's is 9.9 eV against a measured 8.9 (Afanas'ev and Stesmans, 2000), and MgO's barriers on GaN are 2.3 eV for holes and 0.1 for electrons, against a measured 1.2 and 2.8 (Supardan and colleagues, 2019)."], "against_photoemission": "This very pair wasn't compared. In the check's La₂O₃ on GaN, the barrier for holes is 0.97 eV below one group's measured value. Nitrogen moves the valence edge, and this design may miss by another amount.", "quench_ps": 13.8, "partly_crystallised": false, "strongest_bragg_peak_of_the_cations": 0.411, "barriers_ev": {"electrons": 1.602, "holes": 0.147}, "r2scan_gap_at_one_k_point_ev": 1.755, "largest_force_left_ev_angstrom": 0.238, "structure_from_learned_potential": {"lattice_angstrom": [[9.567, 5.524, 0.0], [-9.567, 5.524, 0.0], [0.0, 0.0, 46.812]], "sites_fractional": [["Ga", 0.0031, 0.4994, 0.598], ["Ga", 0.1781, 0.8286, 0.5993], ["Ga", 0.9985, 0.9993, 0.596], ["Ga", 0.1657, 0.3263, 0.5967], ["Ga", 0.3361, 0.6587, 0.5983], ["Ga", 0.3236, 0.1592, 0.6002], ["Ga", 0.5005, 0.4961, 0.6011], ["Ga", 0.6702, 0.837, 0.6046], ["Ga", 0.4971, 0.9972, 0.5989], ["Ga", 0.666, 0.3296, 0.5982], ["Ga", 0.8386, 0.6653, 0.6024], ["Ga", 0.8308, 0.1655, 0.596], ["N", 0.1701, 0.662, 0.5841], ["N", 0.3328, 0.9993, 0.5854], ["N", 0.1657, 0.1622, 0.5829], ["N", 0.3351, 0.4941, 0.5853], ["N", 0.5007, 0.8302, 0.5872], ["N", 0.4964, 0.3269, 0.5873], ["N", 0.6703, 0.6664, 0.5883], ["N", 0.8305, 0.998, 0.5849], ["N", 0.6615, 0.162, 0.5845], ["N", 0.8344, 0.4984, 0.5865], ["N", 0.0063, 0.8304, 0.5876], ["N", 0.0008, 0.3329, 0.5852], ["Ga", 0.1675, 0.6665, 0.5431], ["Ga", 0.3332, 0.0004, 0.5438], ["Ga", 0.1672, 0.1661, 0.5425], ["Ga", 0.3343, 0.4996, 0.5436], ["Ga", 0.5011, 0.833, 0.5447], ["Ga", 0.4988, 0.3325, 0.5446], ["Ga", 0.6674, 0.6673, 0.5456], ["Ga", 0.8318, 0.9986, 0.5435], ["Ga", 0.6652, 0.1658, 0.5431], ["Ga", 0.8335, 0.5006, 0.5441], ["Ga", 0.0008, 0.832, 0.5445], ["Ga", 0.0005, 0.3337, 0.5432], ["N", 0.0, 0.5, 0.5302], ["N", 0.1667, 0.8333, 0.5302], ["N", 0.0, 0.0, 0.5302], ["N", 0.1667, 0.3333, 0.5302], ["N", 0.3333, 0.6667, 0.5302], ["N", 0.3333, 0.1667, 0.5302], ["N", 0.5, 0.5, 0.5302], ["N", 0.6667, 0.8333, 0.5302], ["N", 0.5, 0.0, 0.5302], ["N", 0.6667, 0.3333, 0.5302], ["N", 0.8333, 0.6667, 0.5302], ["N", 0.8333, 0.1667, 0.5302], ["Ga", 0.0, 0.5, 0.4884], ["Ga", 0.1667, 0.8333, 0.4884], ["Ga", 0.0, 0.0, 0.4884], ["Ga", 0.1667, 0.3333, 0.4884], ["Ga", 0.3333, 0.6667, 0.4884], ["Ga", 0.3333, 0.1667, 0.4884], ["Ga", 0.5, 0.5, 0.4884], ["Ga", 0.6667, 0.8333, 0.4884], ["Ga", 0.5, 0.0, 0.4884], ["Ga", 0.6667, 0.3333, 0.4884], ["Ga", 0.8333, 0.6667, 0.4884], ["Ga", 0.8333, 0.1667, 0.4884], ["N", 0.1667, 0.6667, 0.4747], ["N", 0.3333, 1.0, 0.4747], ["N", 0.1667, 0.1667, 0.4747], ["N", 0.3333, 0.5, 0.4747], ["N", 0.5, 0.8333, 0.4747], ["N", 0.5, 0.3333, 0.4747], ["N", 0.6667, 0.6667, 0.4747], ["N", 0.8333, 1.0, 0.4747], ["N", 0.6667, 0.1667, 0.4747], ["N", 0.8333, 0.5, 0.4747], ["N", 0.0, 0.8333, 0.4747], ["N", 1.0, 0.3333, 0.4747], ["Ga", 0.1667, 0.6667, 0.4329], ["Ga", 0.3333, 1.0, 0.4329], ["Ga", 0.1667, 0.1667, 0.4329], ["Ga", 0.3333, 0.5, 0.4329], ["Ga", 0.5, 0.8333, 0.4329], ["Ga", 0.5, 0.3333, 0.4329], ["Ga", 0.6667, 0.6667, 0.4329], ["Ga", 0.8333, 1.0, 0.4329], ["Ga", 0.6667, 0.1667, 0.4329], ["Ga", 0.8333, 0.5, 0.4329], ["Ga", 0.0, 0.8333, 0.4329], ["Ga", 1.0, 0.3333, 0.4329], ["N", 0.0, 0.5, 0.4193], ["N", 0.1667, 0.8333, 0.4193], ["N", 0.0, 0.0, 0.4193], ["N", 0.1667, 0.3333, 0.4193], ["N", 0.3333, 0.6667, 0.4193], ["N", 0.3333, 0.1667, 0.4193], ["N", 0.5, 0.5, 0.4193], ["N", 0.6667, 0.8333, 0.4193], ["N", 0.5, 0.0, 0.4193], ["N", 0.6667, 0.3333, 0.4193], ["N", 0.8333, 0.6667, 0.4193], ["N", 0.8333, 0.1667, 0.4193], ["Ga", 0.0, 0.5, 0.3774], ["Ga", 0.1667, 0.8333, 0.3774], ["Ga", 0.0, 0.0, 0.3774], ["Ga", 0.1667, 0.3333, 0.3774], ["Ga", 0.3333, 0.6667, 0.3774], ["Ga", 0.3333, 0.1667, 0.3774], ["Ga", 0.5, 0.5, 0.3774], ["Ga", 0.6667, 0.8333, 0.3774], ["Ga", 0.5, 0.0, 0.3774], ["Ga", 0.6667, 0.3333, 0.3774], ["Ga", 0.8333, 0.6667, 0.3774], ["Ga", 0.8333, 0.1667, 0.3774], ["N", 0.1667, 0.6667, 0.3638], ["N", 0.3333, 1.0, 0.3638], ["N", 0.1667, 0.1667, 0.3638], ["N", 0.3333, 0.5, 0.3638], ["N", 0.5, 0.8333, 0.3638], ["N", 0.5, 0.3333, 0.3638], ["N", 0.6667, 0.6667, 0.3638], ["N", 0.8333, 1.0, 0.3638], ["N", 0.6667, 0.1667, 0.3638], ["N", 0.8333, 0.5, 0.3638], ["N", 0.0, 0.8333, 0.3638], ["N", 1.0, 0.3333, 0.3638], ["H", 0.3333, 1.0, 0.342], ["H", 0.1667, 0.1667, 0.342], ["H", 0.3333, 0.5, 0.342], ["H", 0.5, 0.8333, 0.342], ["H", 0.6667, 0.6667, 0.342], ["H", 0.6667, 0.1667, 0.342], ["H", 0.8333, 0.5, 0.342], ["H", 0.0, 0.8333, 0.342], ["H", 1.0, 0.3333, 0.342], ["Ga", 0.9785, 0.4957, 0.9985], ["Ga", 0.167, 0.8343, 0.0035], ["Ga", 0.9971, 0.9994, 0.004], ["Ga", 0.1689, 0.3364, 0.0078], ["Ga", 0.328, 0.6612, 0.999], ["Ga", 0.34, 0.1677, 0.9955], ["Ga", 0.5094, 0.4981, 0.999], ["Ga", 0.6634, 0.8284, 0.9992], ["Ga", 0.505, 0.0027, 0.9959], ["Ga", 0.6928, 0.3443, 0.9975], ["Ga", 0.8354, 0.6715, 0.0064], ["Ga", 0.8417, 0.1688, 0.9962], ["N", 0.1583, 0.6599, 0.0124], ["N", 0.3379, 0.0024, 0.012], ["N", 0.1709, 0.1683, 0.0126], ["N", 0.3402, 0.5002, 0.0134], ["N", 0.495, 0.8314, 0.0121], ["N", 0.5093, 0.3294, 0.0111], ["N", 0.665, 0.6667, 0.015], ["N", 0.8302, 0.9996, 0.0135], ["N", 0.6733, 0.1666, 0.0112], ["N", 0.8325, 0.5075, 0.0182], ["N", 0.0047, 0.8388, 0.0174], ["N", 0.0013, 0.337, 0.0131], ["Ga", 0.1649, 0.6646, 0.055], ["Ga", 0.3358, 0.0017, 0.0547], ["Ga", 0.1684, 0.1654, 0.0561], ["Ga", 0.3369, 0.5026, 0.0561], ["Ga", 0.4996, 0.8342, 0.0543], ["Ga", 0.5023, 0.3325, 0.0539], ["Ga", 0.6656, 0.6669, 0.0562], ["Ga", 0.8314, 0.0001, 0.0553], ["Ga", 0.6672, 0.1665, 0.0538], ["Ga", 0.8328, 0.4996, 0.0578], ["Ga", 0.0007, 0.8336, 0.0579], ["Ga", 0.9973, 0.3334, 0.0558], ["N", 0.0, 0.5, 0.0692], ["N", 0.1667, 0.8333, 0.0692], ["N", 0.0, 0.0, 0.0692], ["N", 0.1667, 0.3333, 0.0692], ["N", 0.3333, 0.6667, 0.0692], ["N", 0.3333, 0.1667, 0.0692], ["N", 0.5, 0.5, 0.0692], ["N", 0.6667, 0.8333, 0.0692], ["N", 0.5, 0.0, 0.0692], ["N", 0.6667, 0.3333, 0.0692], ["N", 0.8333, 0.6667, 0.0692], ["N", 0.8333, 0.1667, 0.0692], ["Ga", 0.0, 0.5, 0.111], ["Ga", 0.1667, 0.8333, 0.111], ["Ga", 0.0, 0.0, 0.111], ["Ga", 0.1667, 0.3333, 0.111], ["Ga", 0.3333, 0.6667, 0.111], ["Ga", 0.3333, 0.1667, 0.111], ["Ga", 0.5, 0.5, 0.111], ["Ga", 0.6667, 0.8333, 0.111], ["Ga", 0.5, 0.0, 0.111], ["Ga", 0.6667, 0.3333, 0.111], ["Ga", 0.8333, 0.6667, 0.111], ["Ga", 0.8333, 0.1667, 0.111], ["N", 0.1667, 0.6667, 0.1246], ["N", 0.3333, 1.0, 0.1246], ["N", 0.1667, 0.1667, 0.1246], ["N", 0.3333, 0.5, 0.1246], ["N", 0.5, 0.8333, 0.1246], ["N", 0.5, 0.3333, 0.1246], ["N", 0.6667, 0.6667, 0.1246], ["N", 0.8333, 1.0, 0.1246], ["N", 0.6667, 0.1667, 0.1246], ["N", 0.8333, 0.5, 0.1246], ["N", 0.0, 0.8333, 0.1246], ["N", 1.0, 0.3333, 0.1246], ["Ga", 0.1667, 0.6667, 0.1664], ["Ga", 0.3333, 1.0, 0.1664], ["Ga", 0.1667, 0.1667, 0.1664], ["Ga", 0.3333, 0.5, 0.1664], ["Ga", 0.5, 0.8333, 0.1664], ["Ga", 0.5, 0.3333, 0.1664], ["Ga", 0.6667, 0.6667, 0.1664], ["Ga", 0.8333, 1.0, 0.1664], ["Ga", 0.6667, 0.1667, 0.1664], ["Ga", 0.8333, 0.5, 0.1664], ["Ga", 0.0, 0.8333, 0.1664], ["Ga", 1.0, 0.3333, 0.1664], ["N", 0.0, 0.5, 0.1801], ["N", 0.1667, 0.8333, 0.1801], ["N", 0.0, 0.0, 0.1801], ["N", 0.1667, 0.3333, 0.1801], ["N", 0.3333, 0.6667, 0.1801], ["N", 0.3333, 0.1667, 0.1801], ["N", 0.5, 0.5, 0.1801], ["N", 0.6667, 0.8333, 0.1801], ["N", 0.5, 0.0, 0.1801], ["N", 0.6667, 0.3333, 0.1801], ["N", 0.8333, 0.6667, 0.1801], ["N", 0.8333, 0.1667, 0.1801], ["Ga", 0.0, 0.5, 0.2219], ["Ga", 0.1667, 0.8333, 0.2219], ["Ga", 0.0, 0.0, 0.2219], ["Ga", 0.1667, 0.3333, 0.2219], ["Ga", 0.3333, 0.6667, 0.2219], ["Ga", 0.3333, 0.1667, 0.2219], ["Ga", 0.5, 0.5, 0.2219], ["Ga", 0.6667, 0.8333, 0.2219], ["Ga", 0.5, 0.0, 0.2219], ["Ga", 0.6667, 0.3333, 0.2219], ["Ga", 0.8333, 0.6667, 0.2219], ["Ga", 0.8333, 0.1667, 0.2219], ["N", 0.1667, 0.6667, 0.2356], ["N", 0.3333, 1.0, 0.2356], ["N", 0.1667, 0.1667, 0.2356], ["N", 0.3333, 0.5, 0.2356], ["N", 0.5, 0.8333, 0.2356], ["N", 0.5, 0.3333, 0.2356], ["N", 0.6667, 0.6667, 0.2356], ["N", 0.8333, 1.0, 0.2356], ["N", 0.6667, 0.1667, 0.2356], ["N", 0.8333, 0.5, 0.2356], ["N", 0.0, 0.8333, 0.2356], ["N", 1.0, 0.3333, 0.2356], ["H", 0.3333, 1.0, 0.2574], ["H", 0.1667, 0.1667, 0.2574], ["H", 0.3333, 0.5, 0.2574], ["H", 0.5, 0.8333, 0.2574], ["H", 0.6667, 0.6667, 0.2574], ["H", 0.6667, 0.1667, 0.2574], ["H", 0.8333, 0.5, 0.2574], ["H", 0.0, 0.8333, 0.2574], ["H", 1.0, 0.3333, 0.2574], ["O", 0.5056, 0.0053, 0.9558], ["O", 0.8318, 0.4479, 0.9019], ["La", 0.4246, 0.7859, 0.865], ["B", 0.7291, 0.2315, 0.6488], ["O", 0.651, 0.9269, 0.8443], ["N", 0.1969, 0.3855, 0.7219], ["La", 0.732, 0.1741, 0.8352], ["La", 0.8603, 0.8871, 0.8646], ["La", 0.1858, 0.6498, 0.7888], ["B", 0.1782, 0.8184, 0.7177], ["B", 0.0696, 0.8461, 0.7823], ["O", 0.4861, 0.8758, 0.7763], ["La", 0.839, 0.0476, 0.6712], ["O", 0.6838, 0.3181, 0.6379], ["O", 0.194, 0.8975, 0.7966], ["N", 0.8392, 0.4138, 0.9662], ["O", 0.671, 0.2123, 0.8871], ["O", 0.1762, 0.3562, 0.9182], ["O", 0.2895, 0.6222, 0.9606], ["La", 0.0181, 0.5943, 0.8657], ["O", 0.7225, 0.6961, 0.8268], ["La", 0.1759, 0.3083, 0.8661], ["O", 0.7306, 0.8402, 0.7489], ["O", 0.2509, 0.1429, 0.8904], ["B", 0.368, 0.888, 0.653], ["B", 0.2118, 0.4623, 0.7488], ["B", 0.0331, 0.3953, 0.8295], ["O", 0.8782, 0.7094, 0.9668], ["O", 0.0276, 0.9282, 0.7687], ["O", 0.8662, 0.6699, 0.6423], ["O", 0.1368, 0.6094, 0.9068], ["N", 0.2262, 0.7968, 0.6399], ["O", 0.5297, 0.4985, 0.9602], ["La", 0.7879, 0.2175, 0.7513], ["La", 0.151, 0.1221, 0.7244], ["B", 0.0608, 0.3789, 0.7259], ["O", 0.3828, 0.5437, 0.8715], ["O", 0.2867, 0.6113, 0.6385], ["O", 0.9869, 0.6999, 0.7798], ["La", 0.4736, 0.1417, 0.6881], ["La", 0.9805, 0.3915, 0.9311], ["B", 0.1402, 0.1504, 0.6454], ["N", 0.9741, 0.33, 0.8563], ["O", 0.7151, 0.698, 0.8957], ["O", 0.954, 0.3482, 0.7077], ["O", 0.8861, 0.8624, 0.694], ["O", 0.7035, 0.9909, 0.7176], ["N", 0.6911, 0.8628, 0.644], ["La", 0.0704, 0.1651, 0.7922], ["La", 0.7005, 0.9712, 0.9306], ["O", 0.2499, 0.7979, 0.7391], ["O", 0.2915, 0.2187, 0.7642], ["La", 0.7716, 0.5099, 0.8029], ["O", 0.6977, 0.2756, 0.7891], ["O", 0.6545, 0.8081, 0.9607], ["O", 0.8218, 0.0918, 0.7951], ["O", 0.1445, 0.3869, 0.8172], ["La", 0.466, 0.44, 0.7411], ["La", 0.2898, 0.806, 0.9333], ["O", 0.5396, 0.3968, 0.904], ["La", 0.5791, 0.5268, 0.8625], ["O", 0.5496, 0.1341, 0.7334], ["O", 0.1207, 0.1484, 0.6762], ["N", 0.0659, 0.4199, 0.7563], ["La", 0.2251, 0.9754, 0.8518], ["La", 0.1123, 0.1311, 0.9307], ["B", 0.79, 0.9669, 0.7351], ["O", 0.7141, 0.2102, 0.6775], ["O", 0.3915, 0.8766, 0.6813], ["O", 0.0099, 0.7989, 0.8654], ["La", 0.664, 0.847, 0.7977], ["La", 0.8586, 0.7194, 0.7356], ["La", 0.3032, 0.4205, 0.6724], ["O", 0.3529, 0.9398, 0.8897], ["O", 0.9119, 0.0394, 0.9019], ["O", 0.0078, 0.0275, 0.6352], ["La", 0.0614, 0.8764, 0.6641], ["O", 0.8151, 0.1947, 0.6349], ["O", 0.4886, 0.4886, 0.6404], ["O", 0.6781, 0.5533, 0.7644], ["O", 0.5041, 0.3645, 0.8205], ["O", 0.3207, 0.1617, 0.9562], ["O", 0.125, 0.8352, 0.9632], ["O", 0.3909, 0.2875, 0.7027], ["O", 0.2303, 0.7283, 0.8379], ["La", 0.4529, 0.1663, 0.9155], ["O", 0.1551, 0.282, 0.6349], ["O", 0.0836, 0.0891, 0.8362], ["O", 0.2605, 0.1273, 0.6388], ["O", 0.9866, 0.4801, 0.8161], ["O", 0.9937, 0.9537, 0.9647], ["B", 0.1851, 0.6483, 0.6404], ["O", 0.0567, 0.7123, 0.7051], ["La", 0.8815, 0.4853, 0.6787], ["La", 0.7294, 0.5526, 0.9329], ["B", 0.7434, 0.3523, 0.8818], ["O", 0.4705, 0.0029, 0.6386], ["O", 0.7419, 0.4079, 0.8549], ["B", 0.9996, 0.8329, 0.9641], ["La", 0.406, 0.5551, 0.9275], ["O", 0.9208, 0.0803, 0.7402], ["O", 0.8903, 0.166, 0.958], ["O", 0.3332, 0.567, 0.7604], ["O", 0.4766, 0.7839, 0.912], ["O", 0.0458, 0.5429, 0.6381], ["O", 0.4872, 0.6119, 0.704], ["B", 0.4866, 0.2415, 0.8245], ["La", 0.4184, 0.0511, 0.774], ["N", 0.4624, 0.1132, 0.8272], ["La", 0.6678, 0.6674, 0.6674], ["La", 0.4645, 0.7955, 0.7241], ["O", 0.7404, 0.535, 0.7024], ["O", 0.2182, 0.9555, 0.7088]]}, "structure_after_r2scan": {"lattice_angstrom": [[9.567, 5.524, 0.0], [-9.567, 5.524, 0.0], [0.0, 0.0, 46.812]], "sites_fractional": [["Ga", 0.0031, 0.5029, 0.5982], ["Ga", 0.1773, 0.8329, 0.5994], ["Ga", 0.998, 0.0041, 0.5961], ["Ga", 0.1664, 0.3309, 0.5965], ["Ga", 0.3358, 0.6625, 0.5984], ["Ga", 0.3232, 0.1627, 0.6008], ["Ga", 0.4997, 0.4998, 0.6013], ["Ga", 0.6701, 0.8416, 0.6046], ["Ga", 0.4967, 0.0011, 0.5993], ["Ga", 0.6653, 0.3331, 0.5984], ["Ga", 0.8377, 0.6689, 0.6024], ["Ga", 0.8305, 0.1699, 0.5968], ["N", 0.1698, 0.6658, 0.5841], ["N", 0.3325, 0.0032, 0.5854], ["N", 0.1663, 0.1662, 0.583], ["N", 0.3352, 0.4985, 0.5851], ["N", 0.4998, 0.834, 0.5871], ["N", 0.4957, 0.3303, 0.5874], ["N", 0.67, 0.6696, 0.5881], ["N", 0.8305, 0.003, 0.5848], ["N", 0.6615, 0.1655, 0.5846], ["N", 0.8345, 0.5017, 0.5865], ["N", 0.0056, 0.8346, 0.5875], ["N", 0.0005, 0.3363, 0.5851], ["Ga", 0.1675, 0.6669, 0.5432], ["Ga", 0.3331, 0.0009, 0.544], ["Ga", 0.1674, 0.1665, 0.5427], ["Ga", 0.3344, 0.5003, 0.5437], ["Ga", 0.501, 0.8336, 0.5449], ["Ga", 0.4984, 0.3328, 0.5448], ["Ga", 0.6674, 0.6678, 0.5458], ["Ga", 0.8317, 0.9993, 0.5437], ["Ga", 0.6652, 0.1661, 0.5434], ["Ga", 0.8336, 0.501, 0.5443], ["Ga", 0.0007, 0.8326, 0.5447], ["Ga", 0.0003, 0.334, 0.5434], ["N", 0.0, 0.5, 0.5302], ["N", 0.1667, 0.8333, 0.5302], ["N", 0.0, 0.0, 0.5302], ["N", 0.1667, 0.3333, 0.5302], ["N", 0.3333, 0.6667, 0.5302], ["N", 0.3333, 0.1667, 0.5302], ["N", 0.5, 0.5, 0.5302], ["N", 0.6667, 0.8333, 0.5302], ["N", 0.5, 0.0, 0.5302], ["N", 0.6667, 0.3333, 0.5302], ["N", 0.8333, 0.6667, 0.5302], ["N", 0.8333, 0.1667, 0.5302], ["Ga", 0.0, 0.5, 0.4884], ["Ga", 0.1667, 0.8333, 0.4884], ["Ga", 0.0, 0.0, 0.4884], ["Ga", 0.1667, 0.3333, 0.4884], ["Ga", 0.3333, 0.6667, 0.4884], ["Ga", 0.3333, 0.1667, 0.4884], ["Ga", 0.5, 0.5, 0.4884], ["Ga", 0.6667, 0.8333, 0.4884], ["Ga", 0.5, 0.0, 0.4884], ["Ga", 0.6667, 0.3333, 0.4884], ["Ga", 0.8333, 0.6667, 0.4884], ["Ga", 0.8333, 0.1667, 0.4884], ["N", 0.1667, 0.6667, 0.4747], ["N", 0.3333, 1.0, 0.4747], ["N", 0.1667, 0.1667, 0.4747], ["N", 0.3333, 0.5, 0.4747], ["N", 0.5, 0.8333, 0.4747], ["N", 0.5, 0.3333, 0.4747], ["N", 0.6667, 0.6667, 0.4747], ["N", 0.8333, 1.0, 0.4747], ["N", 0.6667, 0.1667, 0.4747], ["N", 0.8333, 0.5, 0.4747], ["N", 0.0, 0.8333, 0.4747], ["N", 1.0, 0.3333, 0.4747], ["Ga", 0.1667, 0.6667, 0.4329], ["Ga", 0.3333, 1.0, 0.4329], ["Ga", 0.1667, 0.1667, 0.4329], ["Ga", 0.3333, 0.5, 0.4329], ["Ga", 0.5, 0.8333, 0.4329], ["Ga", 0.5, 0.3333, 0.4329], ["Ga", 0.6667, 0.6667, 0.4329], ["Ga", 0.8333, 1.0, 0.4329], ["Ga", 0.6667, 0.1667, 0.4329], ["Ga", 0.8333, 0.5, 0.4329], ["Ga", 0.0, 0.8333, 0.4329], ["Ga", 1.0, 0.3333, 0.4329], ["N", 0.0, 0.5, 0.4193], ["N", 0.1667, 0.8333, 0.4193], ["N", 0.0, 0.0, 0.4193], ["N", 0.1667, 0.3333, 0.4193], ["N", 0.3333, 0.6667, 0.4193], ["N", 0.3333, 0.1667, 0.4193], ["N", 0.5, 0.5, 0.4193], ["N", 0.6667, 0.8333, 0.4193], ["N", 0.5, 0.0, 0.4193], ["N", 0.6667, 0.3333, 0.4193], ["N", 0.8333, 0.6667, 0.4193], ["N", 0.8333, 0.1667, 0.4193], ["Ga", 0.0, 0.5, 0.3774], ["Ga", 0.1667, 0.8333, 0.3774], ["Ga", 0.0, 0.0, 0.3774], ["Ga", 0.1667, 0.3333, 0.3774], ["Ga", 0.3333, 0.6667, 0.3774], ["Ga", 0.3333, 0.1667, 0.3774], ["Ga", 0.5, 0.5, 0.3774], ["Ga", 0.6667, 0.8333, 0.3774], ["Ga", 0.5, 0.0, 0.3774], ["Ga", 0.6667, 0.3333, 0.3774], ["Ga", 0.8333, 0.6667, 0.3774], ["Ga", 0.8333, 0.1667, 0.3774], ["N", 0.1667, 0.6667, 0.3638], ["N", 0.3333, 1.0, 0.3638], ["N", 0.1667, 0.1667, 0.3638], ["N", 0.3333, 0.5, 0.3638], ["N", 0.5, 0.8333, 0.3638], ["N", 0.5, 0.3333, 0.3638], ["N", 0.6667, 0.6667, 0.3638], ["N", 0.8333, 1.0, 0.3638], ["N", 0.6667, 0.1667, 0.3638], ["N", 0.8333, 0.5, 0.3638], ["N", 0.0, 0.8333, 0.3638], ["N", 1.0, 0.3333, 0.3638], ["H", 0.3333, 1.0, 0.342], ["H", 0.1667, 0.1667, 0.342], ["H", 0.3333, 0.5, 0.342], ["H", 0.5, 0.8333, 0.342], ["H", 0.6667, 0.6667, 0.342], ["H", 0.6667, 0.1667, 0.342], ["H", 0.8333, 0.5, 0.342], ["H", 0.0, 0.8333, 0.342], ["H", 1.0, 0.3333, 0.342], ["Ga", 0.9802, 0.4909, 0.9985], ["Ga", 0.1665, 0.8333, 0.0044], ["Ga", 0.9928, 0.9965, 0.003], ["Ga", 0.1679, 0.3342, 0.0078], ["Ga", 0.327, 0.6613, 0.9993], ["Ga", 0.3364, 0.1659, 0.995], ["Ga", 0.504, 0.497, 0.9987], ["Ga", 0.6653, 0.828, 0.9982], ["Ga", 0.5037, 0.0001, 0.9965], ["Ga", 0.6906, 0.3389, 0.9978], ["Ga", 0.8345, 0.6674, 0.0057], ["Ga", 0.8391, 0.1768, 0.994], ["N", 0.1576, 0.6593, 0.0131], ["N", 0.3372, 0.0021, 0.0124], ["N", 0.1679, 0.1646, 0.0125], ["N", 0.3376, 0.4994, 0.0139], ["N", 0.4969, 0.8294, 0.012], ["N", 0.5068, 0.3288, 0.0107], ["N", 0.6651, 0.6651, 0.0143], ["N", 0.8287, 0.0011, 0.0128], ["N", 0.6692, 0.1625, 0.0121], ["N", 0.8322, 0.5051, 0.0177], ["N", 0.0015, 0.8367, 0.0171], ["N", 0.0017, 0.3343, 0.0137], ["Ga", 0.1646, 0.6642, 0.0551], ["Ga", 0.3361, 0.0021, 0.0546], ["Ga", 0.1677, 0.1648, 0.0557], ["Ga", 0.3363, 0.5023, 0.056], ["Ga", 0.5002, 0.834, 0.0541], ["Ga", 0.5023, 0.3324, 0.0534], ["Ga", 0.6656, 0.6668, 0.0557], ["Ga", 0.8309, 0.0005, 0.0544], ["Ga", 0.6671, 0.1657, 0.0539], ["Ga", 0.8327, 0.4996, 0.0574], ["Ga", 0.0001, 0.8335, 0.0576], ["Ga", 0.9971, 0.3327, 0.0557], ["N", 0.0, 0.5, 0.0692], ["N", 0.1667, 0.8333, 0.0692], ["N", 0.0, 0.0, 0.0692], ["N", 0.1667, 0.3333, 0.0692], ["N", 0.3333, 0.6667, 0.0692], ["N", 0.3333, 0.1667, 0.0692], ["N", 0.5, 0.5, 0.0692], ["N", 0.6667, 0.8333, 0.0692], ["N", 0.5, 0.0, 0.0692], ["N", 0.6667, 0.3333, 0.0692], ["N", 0.8333, 0.6667, 0.0692], ["N", 0.8333, 0.1667, 0.0692], ["Ga", 0.0, 0.5, 0.111], ["Ga", 0.1667, 0.8333, 0.111], ["Ga", 0.0, 0.0, 0.111], ["Ga", 0.1667, 0.3333, 0.111], ["Ga", 0.3333, 0.6667, 0.111], ["Ga", 0.3333, 0.1667, 0.111], ["Ga", 0.5, 0.5, 0.111], ["Ga", 0.6667, 0.8333, 0.111], ["Ga", 0.5, 0.0, 0.111], ["Ga", 0.6667, 0.3333, 0.111], ["Ga", 0.8333, 0.6667, 0.111], ["Ga", 0.8333, 0.1667, 0.111], ["N", 0.1667, 0.6667, 0.1246], ["N", 0.3333, 1.0, 0.1246], ["N", 0.1667, 0.1667, 0.1246], ["N", 0.3333, 0.5, 0.1246], ["N", 0.5, 0.8333, 0.1246], ["N", 0.5, 0.3333, 0.1246], ["N", 0.6667, 0.6667, 0.1246], ["N", 0.8333, 1.0, 0.1246], ["N", 0.6667, 0.1667, 0.1246], ["N", 0.8333, 0.5, 0.1246], ["N", 0.0, 0.8333, 0.1246], ["N", 1.0, 0.3333, 0.1246], ["Ga", 0.1667, 0.6667, 0.1664], ["Ga", 0.3333, 1.0, 0.1664], ["Ga", 0.1667, 0.1667, 0.1664], ["Ga", 0.3333, 0.5, 0.1664], ["Ga", 0.5, 0.8333, 0.1664], ["Ga", 0.5, 0.3333, 0.1664], ["Ga", 0.6667, 0.6667, 0.1664], ["Ga", 0.8333, 1.0, 0.1664], ["Ga", 0.6667, 0.1667, 0.1664], ["Ga", 0.8333, 0.5, 0.1664], ["Ga", 0.0, 0.8333, 0.1664], ["Ga", 1.0, 0.3333, 0.1664], ["N", 0.0, 0.5, 0.1801], ["N", 0.1667, 0.8333, 0.1801], ["N", 0.0, 0.0, 0.1801], ["N", 0.1667, 0.3333, 0.1801], ["N", 0.3333, 0.6667, 0.1801], ["N", 0.3333, 0.1667, 0.1801], ["N", 0.5, 0.5, 0.1801], ["N", 0.6667, 0.8333, 0.1801], ["N", 0.5, 0.0, 0.1801], ["N", 0.6667, 0.3333, 0.1801], ["N", 0.8333, 0.6667, 0.1801], ["N", 0.8333, 0.1667, 0.1801], ["Ga", 0.0, 0.5, 0.2219], ["Ga", 0.1667, 0.8333, 0.2219], ["Ga", 0.0, 0.0, 0.2219], ["Ga", 0.1667, 0.3333, 0.2219], ["Ga", 0.3333, 0.6667, 0.2219], ["Ga", 0.3333, 0.1667, 0.2219], ["Ga", 0.5, 0.5, 0.2219], ["Ga", 0.6667, 0.8333, 0.2219], ["Ga", 0.5, 0.0, 0.2219], ["Ga", 0.6667, 0.3333, 0.2219], ["Ga", 0.8333, 0.6667, 0.2219], ["Ga", 0.8333, 0.1667, 0.2219], ["N", 0.1667, 0.6667, 0.2356], ["N", 0.3333, 1.0, 0.2356], ["N", 0.1667, 0.1667, 0.2356], ["N", 0.3333, 0.5, 0.2356], ["N", 0.5, 0.8333, 0.2356], ["N", 0.5, 0.3333, 0.2356], ["N", 0.6667, 0.6667, 0.2356], ["N", 0.8333, 1.0, 0.2356], ["N", 0.6667, 0.1667, 0.2356], ["N", 0.8333, 0.5, 0.2356], ["N", 0.0, 0.8333, 0.2356], ["N", 1.0, 0.3333, 0.2356], ["H", 0.3333, 1.0, 0.2574], ["H", 0.1667, 0.1667, 0.2574], ["H", 0.3333, 0.5, 0.2574], ["H", 0.5, 0.8333, 0.2574], ["H", 0.6667, 0.6667, 0.2574], ["H", 0.6667, 0.1667, 0.2574], ["H", 0.8333, 0.5, 0.2574], ["H", 0.0, 0.8333, 0.2574], ["H", 1.0, 0.3333, 0.2574], ["O", 0.5054, 0.9993, 0.9568], ["O", 0.8107, 0.4868, 0.9027], ["La", 0.4124, 0.7984, 0.8651], ["B", 0.7289, 0.2426, 0.6494], ["O", 0.6354, 0.9507, 0.8444], ["N", 0.1917, 0.4043, 0.7226], ["La", 0.7157, 0.1968, 0.8353], ["La", 0.8481, 0.907, 0.8613], ["La", 0.1777, 0.6707, 0.7889], ["B", 0.1727, 0.8348, 0.7171], ["B", 0.0652, 0.8663, 0.7809], ["O", 0.4701, 0.8938, 0.7768], ["La", 0.8335, 0.056, 0.6715], ["O", 0.68, 0.3256, 0.6381], ["O", 0.186, 0.9159, 0.7964], ["N", 0.8386, 0.3801, 0.9693], ["O", 0.6651, 0.248, 0.8892], ["O", 0.1432, 0.3515, 0.9186], ["O", 0.2869, 0.6308, 0.9614], ["La", 0.0081, 0.614, 0.867], ["O", 0.7029, 0.7173, 0.8264], ["La", 0.1483, 0.3098, 0.8662], ["O", 0.728, 0.861, 0.75], ["O", 0.231, 0.1524, 0.8906], ["B", 0.3649, 0.8984, 0.653], ["B", 0.2077, 0.4821, 0.7496], ["B", 0.0155, 0.4126, 0.8307], ["O", 0.8867, 0.691, 0.9662], ["O", 0.0303, 0.9495, 0.7656], ["O", 0.8631, 0.6774, 0.6422], ["O", 0.1194, 0.6115, 0.9081], ["N", 0.2242, 0.8065, 0.6397], ["O", 0.5054, 0.4994, 0.9599], ["La", 0.7753, 0.2359, 0.7499], ["La", 0.1456, 0.1375, 0.7244], ["B", 0.0562, 0.3986, 0.7273], ["O", 0.3537, 0.546, 0.8708], ["O", 0.2876, 0.6234, 0.6383], ["O", 0.9792, 0.72, 0.7794], ["La", 0.4687, 0.1589, 0.6868], ["La", 0.9363, 0.3755, 0.9258], ["B", 0.1398, 0.1617, 0.6454], ["N", 0.9544, 0.349, 0.8576], ["O", 0.6894, 0.731, 0.8943], ["O", 0.95, 0.3726, 0.7093], ["O", 0.8815, 0.8776, 0.6937], ["O", 0.6951, 0.0058, 0.718], ["N", 0.6935, 0.8742, 0.6435], ["La", 0.0546, 0.188, 0.7911], ["La", 0.6848, 0.9578, 0.9295], ["O", 0.2416, 0.814, 0.739], ["O", 0.2916, 0.235, 0.7634], ["La", 0.7628, 0.5313, 0.8029], ["O", 0.6882, 0.2961, 0.7886], ["O", 0.6697, 0.8007, 0.9596], ["O", 0.8108, 0.1124, 0.7952], ["O", 0.1227, 0.3978, 0.8183], ["La", 0.4598, 0.4563, 0.7413], ["La", 0.2838, 0.8123, 0.9333], ["O", 0.5182, 0.4243, 0.9037], ["La", 0.5583, 0.5458, 0.8609], ["O", 0.5408, 0.1539, 0.7324], ["O", 0.1163, 0.1596, 0.676], ["N", 0.0624, 0.4382, 0.7578], ["La", 0.2133, 0.9878, 0.8507], ["La", 0.0841, 0.1281, 0.9313], ["B", 0.7839, 0.986, 0.7357], ["O", 0.7141, 0.2229, 0.6781], ["O", 0.3861, 0.8887, 0.6814], ["O", 0.9949, 0.8162, 0.8651], ["La", 0.6464, 0.8681, 0.7972], ["La", 0.8523, 0.7368, 0.7353], ["La", 0.2995, 0.4343, 0.6729], ["O", 0.3428, 0.9531, 0.8899], ["O", 0.8982, 0.0568, 0.8998], ["O", 0.0077, 0.0398, 0.6348], ["La", 0.0577, 0.8884, 0.6641], ["O", 0.8156, 0.2063, 0.6352], ["O", 0.4864, 0.4984, 0.6403], ["O", 0.6731, 0.5706, 0.7638], ["O", 0.4923, 0.391, 0.8182], ["O", 0.3091, 0.1631, 0.9561], ["O", 0.1304, 0.841, 0.9646], ["O", 0.3867, 0.3058, 0.7019], ["O", 0.2196, 0.7504, 0.8387], ["La", 0.4357, 0.1866, 0.9137], ["O", 0.1598, 0.2941, 0.6347], ["O", 0.0658, 0.1013, 0.8347], ["O", 0.2595, 0.1345, 0.6394], ["O", 0.975, 0.5016, 0.8173], ["O", 0.9805, 0.9372, 0.9642], ["B", 0.1845, 0.6591, 0.6401], ["O", 0.0517, 0.7286, 0.7044], ["La", 0.879, 0.5009, 0.6784], ["La", 0.7044, 0.6018, 0.9317], ["B", 0.7273, 0.3873, 0.8826], ["O", 0.4697, 0.0119, 0.6385], ["O", 0.7243, 0.4354, 0.8552], ["B", 0.999, 0.8235, 0.9644], ["La", 0.3676, 0.5432, 0.9255], ["O", 0.9145, 0.101, 0.74], ["O", 0.8834, 0.1508, 0.9569], ["O", 0.3298, 0.5872, 0.761], ["O", 0.459, 0.7825, 0.912], ["O", 0.0459, 0.5517, 0.638], ["O", 0.4826, 0.629, 0.7037], ["B", 0.4714, 0.2676, 0.8234], ["La", 0.4074, 0.0756, 0.7733], ["N", 0.4496, 0.141, 0.8277], ["La", 0.6635, 0.6762, 0.6675], ["La", 0.4558, 0.8093, 0.7244], ["O", 0.7383, 0.5508, 0.7021], ["O", 0.2139, 0.9718, 0.7079]]}, "definitions": "The barrier for holes is the channel's valence edge less the insulator's, and that for electrons is the insulator's conduction edge less the channel's. By our own rule, the glass's valence edge passes over one filled level for every 20 anions, which in oxides usually puts it 0.2 to 0.7 eV under the highest, and with nitrogen can put it further. Its conduction edge passes over up to as many empty levels that are spread over fewer than ten atoms.", "run_times": ["r²SCAN and HSE06 on the channel's crystal (4 atoms): 11 s on 16 vCPUs (Intel Xeon).", "melt, quench and vibrations of the glass with PET-MAD, 6 runs (97 atoms): 753 to 2,177 s each on 4 vCPUs (AMD EPYC, Intel Xeon).", "r²SCAN relaxation of the glass in the DFT code, 6 runs (97 atoms): 154 to 591 s each on 16 vCPUs (AMD EPYC, Intel Xeon).", "levels of the glass in the DFT code, once with HSE06 and twice with dielectric-dependent PBE0, 6 runs (97 atoms): 219 to 763 s each on 16 vCPUs (AMD EPYC, Intel Xeon).", "melt and quench of the insulator on the channel with PET-MAD, 10 runs (281 atoms): 943 to 2,924 s each on 16 vCPUs (AMD EPYC).", "r²SCAN relaxation of the stack in the DFT code, 10 runs (371 atoms): 449 to 1,200 s each on 16 vCPUs (AMD EPYC, Intel Xeon)."]}